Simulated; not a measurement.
{"formula": "UCo2", "space_group": "Fd-3m", "property": "Bader charges", "method": {"name": "r²SCAN, with Bader's analysis of the density", "program": "our DFT code", "known_error": "In our tests on over 100 crystals, our DFT code's and VASP's mean charges of an element differed by 0.01 e in the median, and by about 0.3 e at most, in perchlorates, where our DFT code's match a calculation with all the electrons."}, "notes": ["A Bader charge is not an oxidation state: in a salt it's usually smaller, and in an alloy it also counts how the atoms share the space.", "Our own script averages the atoms' charges, and gives any maximum of the density on a bond between two like atoms of a non-metal or metalloid to those atoms.", "Electrons between the atoms, as in an electride, count as an atom's unless the density has a maximum there.", "The values leave out spin–orbit coupling.", "The remaining notes are on the crystal's structure and ground state.", "r²SCAN puts the magnetic metals Cr, Fe and Co too low in energy beside many of their compounds, so one that has been made can seem unstable, most of all where that element is among its competing phases.", "A partly filled 5f shell has several states in r²SCAN, and a calculation can end in one that is up to 0.1 eV per atom above the lowest, with another gap and another ranking of the magnetic orders. In our tests, r²SCAN's volumes for metals with moments on uranium ran from 4% too small to 7% too large.", "DFT can miss strong correlation in the 5f bands of uranium, so the real states at the Fermi level may be quite different.", "r²SCAN can give a metal moments that are too large, or that the real one lacks, and can choose the wrong order."], "caution": "The crystal's structure or ground state is in some doubt; see the notes after the results.", "structure": {"origin_choice": 2, "cell": {"a": 6.883}, "sites": [["U", "8a", 0.125, 0.125, 0.125], ["Co", "16d", 0.5, 0.5, 0.5]], "relaxed_in": "r²SCAN", "starting_structure": "a measured one from the Crystallography Open Database"}, "values": {"mean_charges_e": {"U": 0.89, "Co": -0.45}, "mean_basin_volumes_Å3": {"U": 17.7, "Co": 11.5}}, "ground_state": {"method": "r²SCAN", "program": "our DFT code", "energy_above_hull_meV_per_atom": 10, "magnetic_order": "ferrimagnetic"}, "notes_on_the_results": {"notes": ["The remaining notes are on the crystal's structure and ground state.", "Learned potentials relaxed some other structures of this formula and put them higher, and DFT didn't calculate them, so one may still be lower.", "The ground state's moments on uranium are the spins alone, without the orbital moments that spin–orbit coupling brings. The real moments on uranium, and their order, may be quite different, and in many such metals they vanish."]}, "run_times": {"this_property": ["Our DFT code, r²SCAN single point with Bader charges (6 atoms, 10×10×10 k-mesh, spin-polarised): 47 s on 4 vCPUs (AMD EPYC)."]}}